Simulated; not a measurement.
{"formula": "LiTl2CoF6", "space_group": "Immm", "property": "magnetic ground state among collinear orders", "method": {"name": "r²SCAN+U (U = 2.3 eV on Co)", "program": "dft", "known_error": "On oxides and halides with a U in our tests, it told rightly whether a magnet has a net moment or is an antiferromagnet in 158 of 184, missed measured ordered moments by 0.3 μB on average, and gave an order to 10 of 11 that really have none. Its competing phases and elements may have used any of our builds. Put on one zero, their energies agreed within 0.13 meV per atom in nine of ten, but about one magnetic run in fifty ended in another state."}, "notes": ["The moments are spins alone, and a site's is that within a sphere whose radius is about 0.4 of its atom's shortest bond.", "A label such as F2 counts that element's sites, in the structure's order.", "The values with spin–orbit coupling rest on a further run, with no atom moved and the spins started along c. All the others leave it out.", "In our tests on five chlorides and bromides, the gap in r²SCAN with a U was up to 1.5 eV too narrow. We have tested no fluoride, whose gap may be several eV too narrow.", "With a U, an order of the d orbitals can distort a crystal far more than it really does."], "caution": "Some of these results are doubtful; see the notes after them.", "values": {"magnetic_order": "antiferromagnetic", "kind_of_order_is_decided_in_this_method": true, "net_moment_μB_per_formula_unit": 0.0, "site_moments_μB": {"Co": [3.14, -3.14], "F2": [0.11, -0.11], "F1": [0.09, -0.09]}, "with_spin_orbit": {"sizes_of_spin_moments_μB": {"Co": 3.13}}, "without_it_on_the_same_k_points": {"sizes_of_spin_moments_μB": {"Co": 3.14}}, "list_of_orders": [{"order": "the ground state's order (spins opposed in 4/5 of the Co–Co pairs at 5.80 Å and none at 5.83 Å)", "energy_meV_per_magnetic_atom": -2.2}, {"order": "spins opposed in 3/5 of the Co–Co pairs at 5.80 Å and all at 5.83 Å", "energy_meV_per_magnetic_atom": -2.0}, {"order": "spins opposed in 2/5 of the Co–Co pairs at 5.80 Å and all at 5.83 Å", "energy_meV_per_magnetic_atom": -1.7}, {"order": "spins opposed in 3/5 of the Co–Co pairs at 5.80 Å and none at 5.83 Å", "energy_meV_per_magnetic_atom": -1.4}, {"order": "parallel spins", "energy_meV_per_magnetic_atom": 0}]}, "structure": {"cell": {"a": 5.798, "b": 5.829, "c": 8.171}, "sites": [["Li", "2a", 0, 0, 0], ["Tl", "4j", 0.5, 0, 0.2508], ["Co", "2c", 0.5, 0.5, 0], ["F", "4i", 0, 0, 0.2586], ["F", "8n", 0.2692, 0.2629, 0]], "relaxed_in": "r²SCAN+U (U = 2.3 eV on Co)", "starting_structure": "a calculated one from the Open Quantum Materials Database"}, "ground_state": {"method": "r²SCAN+U", "program": "dft", "energy_above_hull_meV_per_atom": 47}, "notes_on_the_results": {"notes": ["By their coarse meshes of k-points, the list's energies can be several meV off.", "The crystal's structure is within 0.1 Å of space group Fm-3m.", "The crystal's relaxation began in space group Fm-3m with 10 atoms in the primitive cell, and didn't keep that symmetry.", "Another structure of this formula, one from OQMD in space group R-3m, lies 7 meV per atom below the crystal.", "Spins are opposed in 4/5 of the Co–Co pairs at 5.80 Å and in none at 5.83 Å. The spins form alternating (001) layers, 4.1 Å apart. In the usual cubic axes of the undistorted crystal, they are (100) layers.", "This is the lowest state found from six collinear starts. The list's distances and energies, per Co, are from rougher runs with fewer k-points, on the structure relaxed from parallel spins. With the full k-points, and relaxed only where that promised a gain, this state lies 2.2 meV per Co below parallel spins. Relaxing this order promised next to no gain, so its structure is the one to which the parallel start relaxed. The list leaves out the state without moments, which lies at +580.", "The electrons with a U may settle in several states, and this is the lowest that a search found in this cell. The orbitals with a U have less symmetry than the starting structure, and the atoms were free to follow. A run that starts from free atoms' orbitals, with high parallel spins, ends instead in a metal. That lies 86 meV per atom above the lowest state that a search of the orbitals finds, with both on a starting guess that a learned potential had relaxed and DFT hadn't."]}}